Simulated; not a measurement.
{"formula": "RuS2", "space_group": "Pa-3", "property": "relaxed structure and ground state", "method": {"name": "rVV10", "program": "VASP 6.6.1", "in_general": "The crystal is relaxed with density functional theory in VASP, a plane-wave PAW code, using rVV10, a nonlocal van der Waals functional, with spin. DFT starts from a learned potential's guess (PET-MAD or PET-OMat) where that lies near the starting structure, and from the starting structure too where the guess goes far. A few collinear magnetic orders are tried wherever a moment survives, and the relaxation keeps the starting symmetry unless such an order lowers it. All this is at 0 K, for perfectly ordered crystals, without zero-point energy, spin–orbit coupling or a Hubbard U. VASP gives the energies, forces and stresses, and our own optimiser moves the atoms and the cell, with the stress corrected for the finite cutoff."}, "values": {"volume_Å3_per_atom": 15.58, "density_g_per_cm3": 5.87, "formation_energy_eV_per_atom": -0.59, "band_gap_eV": 0.6, "least_direct_gap_eV": 0.82, "magnetic_order": "none"}, "structure": {"cell": {"a": 5.719}, "sites": [["Ru", "4a", 0, 0, 0], ["S", "8c", 0.3868, 0.3868, 0.3868]], "relaxed_in": "rVV10", "starting_structure": "a measured one from the Crystallography Open Database", "before_relaxation": {"space_group": "Pa-3", "cell": {"a": 5.611}, "sites": [["Ru", "4a", 0, 0, 0], ["S", "8c", 0.3883, 0.3883, 0.3883]]}}, "measured": ["Measured at an unlisted temperature: a = 5.611 Å (Lutz et al., Acta Crystallographica C, 1990; COD 9016356). The relaxed volume is 5.9% larger. In the measured cell, the relaxed fractional coordinates put every atom within 0.02 Å of its measured place."], "notes_on_the_results": {"notes": ["Relaxed RuS₂: space group Pa-3, 12 atoms in the primitive cell, 15.58 Å³ per atom, 5.87 g/cm³", "Neighbours: Ru has 6 S at 2.39 Å [RuS₆ octahedron, angles 86 to 94°]. S has 1 S at 2.24 Å and 3 Ru at 2.39 Å.", "Formation energy: −0.590 eV per atom, from hcp Ru (space group P6_3/mmc) and orthorhombic S₈ (space group Fddd).", "Magnetism: no moments survive from a start with parallel spins.", "Band gap (rVV10): 0.60 eV, indirect, from a point near k = (0.45, 0, 0) to Γ. The least direct gap is 0.82 eV, at Γ. Here k is in the reciprocal axes of the conventional cell."]}, "run_times": {"this_calculation": ["VASP, rVV10 single point, 3 runs (12 atoms): from 32 s (32 k-points, spin-polarised, light settings) to 35 s (128 k-points) on 16 vCPUs, summing to 1.7 min.", "The learned potential PET-OMat, finite-difference Hessian to precondition DFT's relaxation (12 atoms): 10 s on 4 vCPUs (AMD EPYC).", "VASP, rVV10 relaxation (12 atoms, 54 k-points, 4 steps): 78 s on 16 vCPUs (Intel Xeon).", "VASP, rVV10 single point with band energies (12 atoms, 108 k-points, bands at 79 k-points): 1.9 min on 16 vCPUs (AMD EPYC).", "Together these used 79 vCPU-minutes."]}}